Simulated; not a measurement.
{"formula": "LaNiGe3", "space_group": "I4mm", "property": "plasma frequency and Fermi velocity", "method": {"name": "r²SCAN", "program": "The DFT code and BoltzTraP2 26.3.1", "known_error": "In our tests on 28 metals, its plasma frequencies missed the measured ones by 13% in the median and were mostly too high, most of all in the magnets Fe and FeSn, at 1.7 and 2.6 times the measured."}, "notes": ["BoltzTraP2 interpolated the bands from 210 irreducible k-points. The sums over the Fermi surface are at 300 K, without spin–orbit coupling. The plasma frequency is Drude's, unscreened. All electrons are taken to have one mean free path λ, which isn't calculated. Correlations that make electrons heavier are left out."], "caution": "The crystal's structure or ground state is in some doubt; see the notes after the results.", "structure": {"cell": {"a": 4.407, "c": 9.68}, "sites": [["La", "2a", 0, 0, 0], ["Ni", "2a", 0, 0, 0.338], ["Ge", "2a", 0, 0, 0.5808], ["Ge", "4b", 0, 0.5, 0.242]], "relaxed_in": "r²SCAN", "starting_structure": "a calculated one from the Materials Project"}, "values": {"plasma_frequency_eV": 4.59, "rms_fermi_velocity_1e5_m_per_s": 8.36, "resistivity_times_mean_free_path_1e-16_ohm_m2": 20.2, "lowest_plasma_frequency_eV": 2.61, "highest_plasma_frequency_eV": 5.31, "resistivity_times_mean_free_path_along_best_axis_1e-16_ohm_m2": 15.7, "resistivity_times_mean_free_path_along_worst_axis_1e-16_ohm_m2": 47.5}, "ground_state": {"method": "r²SCAN", "program": "dft", "energy_above_hull_meV_per_atom": 12, "magnetic_order": "none"}, "notes_on_the_results": {"notes": ["The plasma frequency is 5.31 eV in the ab plane and 2.61 along c, with a root mean square of 4.59. On their own k-mesh, these sums have 0.22 states per eV and atom at the Fermi level.", "The resistivity times λ is 15.7 × 10⁻¹⁶ Ω m² in the ab plane and 47.5 along c, with a harmonic mean of 20.2.", "The remaining notes are on the crystal's structure and ground state.", "Learned potentials relaxed some other structures of this formula and put them higher, and DFT didn't calculate them, so one may still be lower."]}, "run_times": {"this_property": ["r²SCAN single point with band energies, 3 runs (5 atoms, 512 k-points): from 14 s (bands at 89 k-points) to 33 s (bands at 320 k-points) on 4 vCPUs (AMD EPYC), summing to 67 s.", "BoltzTraP2, band interpolation and Boltzmann transport, 2 runs (5 atoms, 4 bands): 12 s (210 irreducible k-points) and 14 s (89 irreducible k-points) on 4 vCPUs (Intel Xeon).", "Together these used 6.2 vCPU-minutes."]}}